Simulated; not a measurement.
{"material": "amorphous SiO₂/largely crystalline HfO₂ with an oxide layer of 50% Cs and 50% Te", "family": "dipole layers between amorphous silica and largely crystalline hafnia", "design": {"dopant": "Te", "codopant": "Cs", "share": 50}, "added_cations_1e14_per_cm2": {"Cs": 3.63, "Te": 3.63}, "method": "Learned potentials made this structure. NEP89 quenched the two films, and PET-MAD relaxed them, and then, with every mass set to 25 u, melted the middle of the stack at 5000 K, held it at 3200 K for 4.5 ps, cooled it to 1400 K in 9 ps and then to 100 K, and relaxed it. r²SCAN at 500 eV (PAW, Γ point, dipole correction) then relaxed it for up to 12 steps, towards 0.12 eV/Å. Atoms tagged 0 stayed where the potentials put them, and those tagged 2 moved as one body. The undoped stacks' and crystalline oxides' values were calculated beforehand in the DFT code, with the same PAW files. A threshold shift is the vacuum step of a blank, which is the same stack with a layer of HfO₂, less this stack's.", "check_against_measurements": "This method missed its check: for six elements, differences between mean shifts were 0.32 V off, where 0.25 was allowed and predicting no change gives 0.44. That supports a large change's direction, and not its size. The other quantities are unchecked. No measured shift was compared for Cs. No measured shift was compared for Te.", "limits": "There is no silicon channel, gate metal or fixed charge, and the layer was put at the interface by hand. The potentials have no explicit long-range electrostatics. PET-MAD's energies favour large dipoles more than r²SCAN's do, so it probably exaggerates differences between layers. The slab's free faces can set its gap. The melt's height is fixed by an assumed volume for each oxide, which the added thickness mostly repeats.", "note": "This is one small glass. Its step scatters from glass to glass by 0.6 to 1.2 V, depending on the layer, so only the mean of many is a prediction. A state's shares are as the DFT code divides it among the atoms, and another division would give other shares.", "zero_of_the_shifts": "The blank only adds HfO₂ to HfO₂, which should shift nothing, yet its vacuum step lies 0.26 ± 0.05 V from that of the stack with no layer, for an unknown cause. So the zero of these shifts is unsure by about that much, and those from the blank were mostly more negative than the measured ones.", "threshold_shift_of_all_cells_V": {"mean": -1.445, "standard_error": 0.093, "cells": 127, "mean_from_the_stack_with_no_layer": -1.183}, "r2SCAN": {"vacuum_step_hafnia_less_silica_eV": 1.065, "slab_gap_eV": 3.061, "highest_filled_state_shares": {"O": 0.95, "Si": 0.0, "Hf": 0.05, "Cs": 0.0, "Te": 0.0}, "lowest_empty_state_shares": {"O": 0.66, "Si": 0.29, "Hf": 0.0, "Cs": 0.03, "Te": 0.02}, "threshold_shift_V": -2.887, "largest_force_left_eV_per_angstrom": 0.506, "dopants": {"Cs": {"effective_coordination_number": 6.0, "oxygen_bond_angstrom": 3.092, "share_of_its_oxygens_on_Si": 0.52, "share_of_its_oxygens_on_Hf": 0.43}, "Te": {"effective_coordination_number": 2.92, "oxygen_bond_angstrom": 1.884, "share_of_its_oxygens_on_Si": 0.1, "share_of_its_oxygens_on_Hf": 0.4}}, "Si_O_Si_bridges": 46, "oxygens_on_one_Si": 4, "O_O_bonds": 0}, "structure_from_the_learned_potentials": {"cell_angstrom": [10.5, 10.5, 30.0], "elements": "O O Si O O O O O O Si Si Si Si O O Si O Si O O O Si Si O O Si O O Si O O O O Si O Si Si O O Si O O O O O O O O Si O O O Si O O O O Si Si Si Si O Si Si O O O O O Si O O Hf O O Hf O Hf Hf O O O Hf Hf O O Hf O Hf O Hf O O O Hf O Hf O O O O O Hf O O O O O O O O O O O O O O O O Hf O O Hf Hf O O O Hf O O Hf Hf O O O Hf O O Hf Hf O Hf Hf Hf O O O Cs O Te Cs O Te Te Te O O O Cs O O Cs", "tags": "110010010100100011101110111010101001111001101001011001010110000100111010212121212121211122222212111112212222111211112111111211222211222212212122111111111111111111", "positions_angstrom": [[3.33, 2.105, 17.382], [4.463, 8.496, 9.791], [0.344, 5.976, 6.095], [9.718, 9.804, 5.284], [4.115, 2.191, 10.089], [4.152, 6.838, 7.782], [7.251, 0.693, 5.168], [8.707, 3.978, 11.175], [0.529, 8.757, 7.403], [7.171, 10.209, 11.224], [0.458, 9.596, 8.775], [3.5, 6.407, 6.355], [5.46, 5.48, 11.8], [6.832, 5.11, 6.645], [0.654, 3.058, 7.827], [5.507, 4.121, 6.514], [6.962, 10.286, 9.637], [9.572, 8.4, 11.099], [7.998, 5.542, 9.097], [6.113, 8.684, 7.788], [9.451, 2.078, 9.706], [5.25, 3.277, 9.609], [8.311, 5.521, 10.701], [4.323, 5.068, 5.898], [0.446, 8.876, 11.896], [1.865, 9.522, 11.318], [5.862, 2.166, 13.069], [5.189, 3.599, 8.022], [0.457, 2.104, 9.125], [5.562, 2.706, 5.642], [7.031, 5.833, 11.609], [8.28, 10.356, 7.372], [7.884, 1.172, 11.549], [6.818, 10.139, 8.055], [4.544, 0.043, 5.252], [4.634, 2.093, 16.418], [2.845, 2.057, 11.142], [5.751, 9.604, 11.823], [9.677, 9.041, 9.606], [5.759, 1.071, 5.805], [3.595, 9.379, 7.402], [4.828, 6.97, 11.867], [6.775, 2.782, 9.848], [9.48, 6.137, 7.025], [5.976, 2.408, 17.28], [8.721, 3.647, 7.376], [3.735, 7.748, 5.393], [1.734, 9.194, 9.721], [0.486, 8.895, 5.768], [6.359, 6.665, 17.405], [9.412, 6.741, 11.022], [1.92, 6.02, 6.573], [4.563, 8.34, 8.206], [4.768, 0.614, 15.704], [1.916, 9.595, 5.324], [4.962, 4.663, 10.456], [0.292, 7.362, 5.199], [4.618, 8.496, 11.4], [4.672, 3.078, 13.469], [8.717, 0.44, 5.9], [3.476, 9.358, 5.774], [0.119, 4.393, 5.617], [10.071, 3.192, 6.611], [8.17, 2.505, 10.601], [9.642, 1.796, 5.898], [0.574, 0.648, 8.399], [3.119, 8.759, 11.981], [2.238, 0.581, 11.487], [4.999, 4.704, 13.122], [8.234, 5.179, 7.512], [8.256, 9.089, 11.74], [5.866, 0.78, 7.401], [6.62, 5.9, 23.305], [6.588, 8.384, 20.996], [4.871, 7.013, 23.014], [6.599, 6.952, 19.512], [6.619, 4.527, 24.777], [4.879, 4.346, 20.765], [1.372, 3.236, 24.405], [4.86, 8.148, 19.193], [3.122, 4.527, 24.776], [6.397, 3.088, 20.375], [8.371, 8.486, 24.401], [2.957, 1.581, 19.378], [1.374, 9.742, 22.818], [1.361, 0.314, 19.152], [8.302, 4.169, 20.608], [10.164, 0.4, 21.161], [3.12, 5.9, 23.303], [3.12, 9.777, 24.777], [10.121, 0.653, 23.301], [10.121, 4.53, 24.778], [3.121, 2.086, 24.832], [6.621, 7.336, 24.83], [1.364, 9.467, 20.699], [1.372, 4.491, 22.821], [10.11, 6.927, 19.448], [10.136, 5.65, 21.13], [6.666, 0.407, 21.06], [8.337, 8.045, 19.206], [3.307, 6.725, 17.295], [8.369, 4.491, 22.822], [8.371, 3.236, 24.405], [3.128, 8.397, 20.958], [10.121, 2.088, 24.829], [3.12, 7.336, 24.828], [4.871, 1.765, 23.015], [10.121, 7.339, 24.829], [4.318, 3.11, 15.103], [8.352, 5.559, 19.214], [10.121, 8.357, 20.945], [8.369, 9.741, 22.817], [8.424, 2.797, 19.004], [1.367, 8.078, 19.155], [4.808, 0.647, 19.276], [1.3, 2.861, 19.179], [8.37, 7.016, 23.014], [3.065, 5.66, 21.18], [6.691, 10.162, 17.573], [6.765, 1.43, 19.071], [3.06, 0.408, 21.158], [6.64, 5.61, 21.182], [10.111, 1.656, 19.45], [6.62, 0.65, 23.304], [10.054, 3.13, 20.926], [8.492, 0.317, 19.207], [10.12, 9.779, 24.771], [1.372, 8.486, 24.401], [4.87, 9.738, 22.82], [1.372, 1.768, 23.014], [8.364, 9.475, 20.701], [1.331, 4.275, 20.661], [4.872, 4.489, 22.819], [6.622, 2.086, 24.831], [6.622, 9.777, 24.776], [4.871, 8.484, 24.403], [3.284, 3.139, 20.624], [8.371, 1.767, 23.013], [3.12, 0.65, 23.305], [3.109, 6.947, 19.481], [1.37, 7.016, 23.012], [4.874, 9.585, 20.669], [10.12, 5.902, 23.305], [4.872, 3.235, 24.403], [9.987, 6.864, 17.214], [4.827, 5.587, 19.271], [10.322, 1.643, 17.254], [8.59, 1.659, 14.33], [1.548, 2.627, 10.236], [6.258, 9.874, 15.83], [2.004, 5.785, 9.978], [7.846, 7.977, 15.442], [0.983, 0.432, 16.404], [4.873, 6.653, 16.307], [9.679, 7.877, 15.676], [0.908, 1.21, 14.75], [3.252, 2.832, 12.501], [1.36, 5.594, 19.174], [8.037, 4.445, 16.652], [9.861, 9.72, 16.21], [4.864, 8.521, 15.806], [1.532, 4.284, 16.519]]}, "structure_after_r2SCAN": {"cell_angstrom": [10.5, 10.5, 30.0], "elements": "O O Si O O O O O O Si Si Si Si O O Si O Si O O O Si Si O O Si O O Si O O O O Si O Si Si O O Si O O O O O O O O Si O O O Si O O O O Si Si Si Si O Si Si O O O O O Si O O Hf O O Hf O Hf Hf O O O Hf Hf O O Hf O Hf O Hf O O O Hf O Hf O O O O O Hf O O O O O O O O O O O O O O O O Hf O O Hf Hf O O O Hf O O Hf Hf O O O Hf O O Hf Hf O Hf Hf Hf O O O Cs O Te Cs O Te Te Te O O O Cs O O Cs", "tags": "110010010100100011101110111010101001111001101001011001010110000100111010212121212121211122222212111112212222111211112111111211222211222212212122111111111111111111", "positions_angstrom": [[2.517, 2.295, 16.981], [4.467, 8.607, 9.775], [0.344, 5.976, 6.095], [9.718, 9.804, 5.284], [4.049, 2.21, 10.031], [4.152, 6.838, 7.782], [7.251, 0.693, 5.168], [8.758, 3.992, 11.131], [0.529, 8.757, 7.403], [7.156, 10.259, 11.228], [0.458, 9.596, 8.775], [3.5, 6.407, 6.355], [5.4, 5.529, 11.732], [6.832, 5.11, 6.645], [0.654, 3.058, 7.827], [5.507, 4.121, 6.514], [6.962, 10.325, 9.631], [9.54, 8.418, 11.086], [7.983, 5.563, 9.089], [6.113, 8.684, 7.788], [9.353, 2.042, 9.652], [5.196, 3.312, 9.611], [8.291, 5.512, 10.695], [4.323, 5.068, 5.898], [0.436, 8.862, 11.873], [1.853, 9.544, 11.304], [5.506, 2.275, 12.828], [5.189, 3.599, 8.022], [0.373, 2.106, 9.098], [5.562, 2.706, 5.642], [6.995, 5.727, 11.61], [8.28, 10.356, 7.372], [7.825, 1.224, 11.582], [6.818, 10.139, 8.055], [4.544, 0.043, 5.252], [3.861, 2.09, 16.098], [2.736, 2.088, 11.02], [5.729, 9.681, 11.826], [9.671, 9.034, 9.587], [5.759, 1.071, 5.805], [3.595, 9.379, 7.402], [4.866, 7.044, 11.79], [6.728, 2.852, 9.9], [9.48, 6.137, 7.025], [5.218, 2.383, 16.913], [8.721, 3.647, 7.376], [3.735, 7.748, 5.393], [1.733, 9.221, 9.715], [0.486, 8.895, 5.768], [5.475, 7.155, 16.936], [9.348, 6.761, 11.058], [1.92, 6.02, 6.573], [4.563, 8.34, 8.206], [3.866, 0.596, 15.364], [1.916, 9.595, 5.324], [4.885, 4.707, 10.413], [0.292, 7.362, 5.199], [4.613, 8.572, 11.379], [4.34, 3.195, 13.29], [8.717, 0.44, 5.9], [3.476, 9.358, 5.774], [0.119, 4.393, 5.617], [10.071, 3.192, 6.611], [8.138, 2.527, 10.614], [9.642, 1.796, 5.898], [0.574, 0.648, 8.399], [3.104, 8.776, 11.976], [2.244, 0.599, 11.457], [4.747, 4.831, 13.034], [8.234, 5.179, 7.512], [8.236, 9.129, 11.702], [5.866, 0.78, 7.401], [5.661, 6.232, 22.879], [5.666, 8.735, 20.531], [3.912, 7.346, 22.588], [5.718, 7.313, 19.058], [5.66, 4.859, 24.351], [3.929, 4.735, 20.288], [0.413, 3.568, 23.979], [3.865, 8.341, 18.864], [2.163, 4.859, 24.35], [5.453, 3.444, 19.994], [7.412, 8.819, 23.975], [2.05, 1.86, 19.006], [0.414, 10.074, 22.392], [0.449, 0.604, 18.732], [7.391, 4.505, 20.204], [9.198, 0.715, 20.709], [2.161, 6.232, 22.876], [2.161, 10.109, 24.351], [9.162, 0.986, 22.875], [9.162, 4.862, 24.352], [2.162, 2.418, 24.406], [5.662, 7.668, 24.404], [0.384, 9.785, 20.301], [0.413, 4.823, 22.395], [9.157, 7.208, 19.055], [9.141, 5.931, 20.707], [5.739, 0.74, 20.679], [7.439, 8.356, 18.778], [2.128, 7.148, 16.981], [7.41, 4.824, 22.396], [7.412, 3.568, 23.978], [2.134, 8.732, 20.572], [9.162, 2.42, 24.403], [2.161, 7.668, 24.401], [3.912, 2.097, 22.588], [9.162, 7.671, 24.403], [3.782, 3.16, 14.818], [7.382, 5.864, 18.776], [9.163, 8.653, 20.564], [7.41, 10.073, 22.391], [7.503, 3.116, 18.621], [0.378, 8.386, 18.762], [3.892, 0.911, 18.906], [0.387, 3.136, 18.759], [7.411, 7.348, 22.587], [2.194, 5.982, 20.732], [5.52, 9.952, 17.258], [5.841, 1.77, 18.821], [2.1, 0.735, 20.741], [5.622, 5.985, 20.704], [9.176, 1.945, 19.017], [5.661, 0.983, 22.878], [9.136, 3.428, 20.496], [7.517, 0.617, 18.743], [9.161, 10.112, 24.344], [0.413, 8.818, 23.975], [3.911, 10.07, 22.394], [0.413, 2.1, 22.588], [7.441, 9.793, 20.282], [0.399, 4.532, 20.269], [3.913, 4.821, 22.393], [5.663, 2.418, 24.404], [5.662, 10.109, 24.35], [3.912, 8.816, 23.977], [2.374, 3.463, 20.188], [7.412, 2.099, 22.587], [2.161, 0.983, 22.879], [2.07, 7.284, 19.105], [0.411, 7.348, 22.586], [3.91, 9.856, 20.278], [9.161, 6.234, 22.879], [3.913, 3.567, 23.977], [9.196, 6.932, 16.864], [3.857, 5.765, 18.551], [9.488, 1.804, 16.831], [7.593, 1.431, 14.614], [1.418, 2.626, 10.21], [5.147, 9.643, 15.536], [1.752, 5.781, 12.539], [7.636, 7.818, 14.64], [0.222, 0.611, 16.047], [3.786, 6.601, 16.314], [9.326, 7.93, 15.3], [0.037, 1.274, 14.362], [2.956, 3.032, 12.317], [0.407, 5.866, 18.825], [7.059, 4.81, 16.149], [9.266, 9.734, 15.953], [3.785, 8.249, 15.226], [0.573, 4.449, 16.275]]}, "run_times": ["melt and quench of 2 cells with the learned potential PET-MAD, 64 runs (162 atoms): 2,031 to 5,428 s each on 4 vCPUs (AMD EPYC, Intel Xeon).", "r²SCAN relaxation, 127 runs (162 atoms): 138 to 1,164 s each on 16 vCPUs (AMD EPYC, Intel Xeon).", "HSE06 single point, 4 runs (162 atoms): 661 to 1,314 s each on 16 vCPUs (AMD EPYC, Intel Xeon)."]}